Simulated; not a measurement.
{"formula": "PbFe2F8", "space_group": "I-42m", "property": "effective masses", "method": {"name": "r²SCAN+U without spin–orbit coupling or phonons, as the bare bands' conductivity masses, averaged over each edge's carriers at 300 K", "program": "The DFT code and BoltzTraP2 26.3.1"}, "notes": ["A carrier's mass is the harmonic mean over directions.", "The distance to the next band is the least at one k-point, among the states within 0.1 eV of the edge.", "The moments are held in their order, which a real crystal may have lost at 300 K. Another order, even of nearly the same energy, can halve or double a heavy mass.", "Values are capped at 50 mₑ. A heavier mass is only rough, and the interpolation's noise can make it far too light.", "These masses can depend strongly on the U, and with the same U two codes differed by a quarter in one of our tests. Real carriers in such a crystal may hop as small polarons, which are left out.", "Coordinates of k are in the reciprocal axes of the conventional cell.", "The remaining notes are on the crystal's structure and ground state.", "In our tests on five chlorides and bromides, the gap in r²SCAN with a U was up to 1.5 eV too narrow. We have tested no fluoride, whose gap may be several eV too narrow.", "r²SCAN+U can choose the wrong magnetic order, or give one to a crystal that really has none."], "caution": "Some of these results are doubtful; see the notes after them.", "values": {"electron_mass_mₑ": "over 50", "electron_masses_by_direction_mₑ": {"in the ab plane": 43, "along c": "over 50"}, "electron_density_of_states_mass_mₑ": 26, "effective_density_of_conduction_states_at_300_K_per_cm3": 3.2e+21, "conduction_bottom_at": "zone-boundary point k = (0.5, 0.5, 0)", "distance_to_the_next_conduction_band_of_its_spin_eV": 0.0, "hole_mass_mₑ": 2.4, "hole_masses_by_direction_mₑ": {"in the ab plane": 1.7, "along c": 11}, "hole_density_of_states_mass_mₑ": 8.9, "effective_density_of_valence_states_at_300_K_per_cm3": 6.6e+20, "valence_top_at": "near k = (0.54, 0.05, 0.01)", "distance_to_the_next_valence_band_of_its_spin_eV": 1.09}, "structure": {"cell": {"a": 4.79, "c": 12.929}, "sites": [["Pb", "2a", 0, 0, 0], ["Fe", "4e", 0, 0, 0.3071], ["F", "8i", 0.1954, 0.1954, 0.4097], ["F", "8i", 0.2069, 0.2069, 0.1985]], "relaxed_in": "r²SCAN+U (U = 2.5 eV on Fe)", "starting_structure": "a calculated one from the Open Quantum Materials Database"}, "ground_state": {"method": "r²SCAN+U", "program": "dft", "energy_above_hull_meV_per_atom": 30, "magnetic_order": "antiferromagnetic"}, "notes_on_the_results": {"notes": ["Electrons, whose edge lies at the zone-boundary point k = (0.5, 0.5, 0): 43.1 mₑ in the ab plane and 240 along c, with a harmonic mean of 59. Their density-of-states mass, with all bands and valleys, is 25.6 mₑ. At the edge's own wavevector, the next band of its spin lies 0.11 eV higher. Among the states within 0.1 eV of the edge, that vertical distance falls to zero.", "The remaining notes are on the crystal's structure and ground state.", "The crystal's relaxation began in space group I-4 with 11 atoms in the primitive cell, and ended within 0.03 Å of the higher symmetry of space group I-42m."], "on_the_method": {"known_error": "We have no test on magnets or on bands as narrow as its electrons', whose masses depend strongly on the functional and the U, and whose real carriers often hop as small polarons."}}, "run_times": {"this_property": ["r²SCAN+U single point with band energies, 5 runs (11 atoms, 243 k-points, spin-polarised): from 29 s (bands at 79 k-points) to 62 s (bands at 320 k-points) on 16 vCPUs (Intel Xeon), summing to 3.5 min.", "r²SCAN+U single point with band energies (11 atoms, 243 k-points, bands at 1 k-point, spin-polarised): 35 s on 4 vCPUs (Intel Xeon).", "BoltzTraP2, band interpolation and Boltzmann transport (11 atoms, 8 bands, 587 irreducible k-points): 7 s on 4 vCPUs (AMD EPYC).", "Together these used 59 vCPU-minutes."]}}